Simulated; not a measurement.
{"formula": "KScSn2Br8", "space_group": "P2/m", "property": "refractive index and optical absorption", "method": {"name": "r²SCAN+rVV10 by independent particles, moved to HSE06's gap, without excitons, local fields, phonons or spin–orbit coupling", "program": "dft", "known_error": "In our tests on 54 crystals with direct gaps over 1.2 eV, it missed the refractive index measured below the gap by 3% on average, while Abbe numbers were about a quarter too high, and absorption near the edge was often only half the measured."}, "notes": ["The onsets share the error of HSE06's gap. In our tests on 31 oxides and halides of Zn, Cd, Ga, In, Ge, Sn or Sb, HSE06's gap was nearly always narrower than the measured one, by 0.55 eV on average.", "If this is a halide perovskite, its gap with the coupling is far too narrow: in our tests by 0.5 eV with germanium, and in static cubic cells by 1.1 to 2.1 with tin and 1.5 with lead.", "Coordinates of k are in the reciprocal axes of the conventional cell.", "The remaining notes are on the crystal's structure and ground state.", "The gap of a halide in r²SCAN+rVV10 is typically 25 to 35% too narrow, by our tests."], "caution": "Some of these results are doubtful; see the notes after them.", "values": {"refractive_index_at_long_wavelengths": 2.1, "electronic_permittivity": 4.41, "refractive_index_at_589_nm": 2.23, "refractive_index_at_589_nm_by_polarisation": {"along b": 2.19, "at 37° from a": 2.2, "at 39° from c": 2.28}, "birefringence_at_long_wavelengths": 0.052, "birefringence_at_589_nm": 0.089, "abbe_number": 11, "onset_of_direct_absorption_at_1_per_μm_eV": 3.04, "onset_above_band_gap_eV": 0.08, "onset_of_direct_absorption_at_10_per_μm_eV": 3.38, "direct_absorption_at_589_nm_per_μm": 0, "efficiency_of_an_ideal_solar_cell_0.5_μm_thick_by_direct_absorption_percent": 3.9}, "structure": {"cell": {"a": 6.582, "b": 8.723, "c": 6.998, "beta": 91.5}, "sites": [["K", "1a", 0, 0, 0], ["Sc", "1b", 0, 0.5, 0], ["Sn", "2l", 0.5, 0.2546, 0.5], ["Br", "2m", 0.2635, 0, 0.628], ["Br", "2n", 0.2145, 0.5, 0.6818], ["Br", "4o", 0.2467, 0.2859, 0.144]], "relaxed_in": "r²SCAN+rVV10", "starting_structure": "a calculated one from the Alexandria database"}, "ground_state": {"method": "r²SCAN+rVV10", "program": "dft", "energy_above_hull_meV_per_atom": 71, "magnetic_order": "none"}, "notes_on_the_results": {"notes": ["Every transition is moved up by 0.68 eV, which makes the least direct gap 3.02 eV, as in HSE06. The band gap in HSE06 is 2.96 eV, and without phonons nothing is absorbed between the two.", "The transition across r²SCAN+rVV10's least direct gap, at a point near k = (0.5, 0.25, 0), is weak: its Kane energy 2|p|²/m is 0.34 eV, as a mean over polarisations. The first transition at that point whose mean Kane energy is 1 eV or more lies 0.38 eV higher.", "Some polarisation reaches 1 per μm at 3.02 eV, and at 3.44 eV all of them do, a spread of 0.42 eV. The first polarisation lies at 28° from c and the last along b, 90° apart.", "Up to 10 eV, the mean ε₂, smoothed by 0.1 eV, has peaks of 3.1 at 3.6 eV, 6.9 at 5.5 eV and 4.8 at 6.8 eV.", "Sunlight (AM1.5G) offers 2.1 mA/cm² above the band gap of 2.96 eV, of which a film 500 nm thick on a mirror, with no reflection at its front, absorbs 1.6 by direct transitions. With only the radiative loss of a perfect absorber with that gap, a film's efficiency would be 3.9%.", "Spin–orbit coupling, which is left out, narrows the least direct gap by 0.06 eV, and may move the onsets by as much."]}, "run_times": {"this_property": ["HSE06 single point with band energies (12 atoms, 36 k-points, bands at 8 k-points): 30 s on 16 vCPUs (Intel Xeon).", "r²SCAN+rVV10 single point with independent-particle optics (12 atoms, 48 k-points, 24-point k-mesh for the optics, 127 bands, k·p interpolation between the k-points): 94 s on 4 vCPUs (Intel Xeon).", "r²SCAN+rVV10 single point with independent-particle optics (12 atoms, 48 k-points, 1 k-point for the optics, 30 empty bands): 40 s on 4 vCPUs (Intel Xeon).", "Together these used 17 vCPU-minutes."]}}